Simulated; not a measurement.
{"fragment": "CH2C(CH)NH2", "formula": "C3H5N", "face": "θ-CuAl₂(101)", "about": "Part of a network of reactions for the thermal atomic layer deposition of CuAl2 on itself. The slab was cut from the crystal at rev-vdW-DF2's lattice (a = 6.044, c = 4.870 Å), and is 6.3 Å thick, with its lowest 42% of atoms held and Al and Cu outermost. In rev-vdW-DF2 its surface energy is 20% above that of the lowest face that was tried, (001), at chemical potentials midway between those of the film's equilibria with its two neighbouring solids. In rev-vdW-DF2's tests of this slab with Cl, CO and an adatom, a finer k-mesh than the energies' moved an energy of adsorption by up to 0.03 eV (2.5%), a wider cell (where the site was the same) by 0.01 eV (1.1%), and more held layers by 0.11 eV (10.4%), where the percentages are of those energies' mean size. By rev-vdW-DF2's static energies this ending would take up more Al even at the film's Al-poor limit, so a lone fragment here binds to a face that would probably be partly covered. The film is taken to be this form of the crystal, though it may grow in another, or be amorphous.", "method": "Plane-wave PAW DFT. rev-vdW-DF2 made the structures and vibrations, from starts that learned potentials proposed, and r²SCAN+rVV10, optB88-vdW and RPBE are single points on those structures. optB88-vdW is close kin to rev-vdW-DF2, so their agreement shows little, and RPBE has no dispersion, so it binds large fragments too weakly. A star marks what is adsorbed. Each fragment is alone in its cell on a clean face, where a film that grows is crowded and rough. Energies are electronic, with no zero-point energy unless they say so. The slab is Al48Cu24, with its lowest 30 atoms held, in a cell of 1.41 nm² by 22.5 Å, with a dipole correction. Its k-mesh is 2×2 shifted for structures and 3×3 shifted for energies, which are extrapolated from a Gaussian smearing of 0.2 eV. Each energy had a search for lower electronic states. rev-vdW-DF2's also tested for a magnet, and the other methods have spin only where it found one. Free molecules and solids were relaxed in rev-vdW-DF2 too, in cells and meshes of their own, and each method has one cutoff for them and the slab. Atoms count as bonded within 1.22 times the sum of their covalent radii plus 0.1 Å, and hollows of different stacking aren't told apart. Wavenumbers are with the slab held still, so by the reduced mass the stretch of a bond to one of its atoms is too low, by up to about half where that atom is much the lighter.", "search": "The learned potential PET-MAD relaxed 112 starts, which were made by docking it at random sites. It then tried 64 changes to the lowest. Another learned potential relaxed 144 more starts. DFT relaxed 5 of the proposed structures.", "known_errors": ["Against 9 binding energies of H, O and small molecules on Ru, Rh and Ir, derived from measurements, the mean absolute error was 0.33 eV (29% of the mean size) in rev-vdW-DF2, 0.49 (43%) in r²SCAN+rVV10, 0.33 (29%) in optB88-vdW and 0.29 (25%) in RPBE. In rev-vdW-DF2, all of them were too strong. RPBE's error is mostly that of NH₃ and two alkanes, which it binds too weakly or not at all. In rev-vdW-DF2, 7 differences between them of over 0.2 eV (0.61 on average) were 25% off, and 100% had the right sign. So rev-vdW-DF2 missed our pass mark (0.2 eV and 25%, with differences under 50% off and 85% right in sign). Trends between faces are barely tested. No measured case had a halogen, a precursor or a large ligand, or was on Mo or a compound.", "A random 75 early fragments were searched again, about three times as hard and from another seed. In rev-vdW-DF2 that found a state over 0.1 eV lower (3% of a mean formation energy) in 6 of them, by at most 0.8 eV. The larger ones among them had had about 50 to 65 starts on PET-MAD, where later ones have 112."], "first_starts_that_became_something_else_on_PET-MAD": {"cyclo[C(NH2)CH2CH]*": 6}, "formation_energy_eV": {"reaction": "3 CH4(g) + NH3(g) → CH2C(CH)NH2* + 5 H2(g)", "rev-vdW-DF2": 3.14, "r²SCAN+rVV10": 3.43, "optB88-vdW": 3.08, "RPBE": 4.28, "range": "1.20 eV, 34% of their mean size (0.35 eV without RPBE)", "signs": "agree"}, "in_rev-vdW-DF2": {"bonded": "C to 1 Al and 1 Cu; C to 1 Al", "bonds_to_the_slab_Å": {"C1–Al(s)": [1.97], "C1–Cu(s)": [2.12], "C4–Al(s)": [2.06]}, "own_bonds_Å": {"C1–H2": 1.1, "C1–C3": 1.42, "C3–C4": 1.48, "C4–H5": 1.1, "C4–H6": 1.1, "C3–N7": 1.36, "N7–H8": 1.01, "N7–H9": 1.02}, "bader_charge_e": -1.24, "bader_charges_e": {"C1": -0.83, "H2": 0.0, "C3": 0.47, "C4": -0.57, "H5": 0.03, "H6": -0.01, "N7": -1.12, "H8": 0.4, "H9": 0.39}, "work_function_eV": {"clean": 4.6, "with_it": 4.0}, "d_band_centre_of_the_bonded_atoms_when_clean_eV": -3.3, "largest_move_of_a_slab_atom_Å": 1.0, "poses_and_their_eV_above_it_on_the_structures_mesh": [["C to 1 Al and 1 Cu; C to 1 Al", 0.0], ["C to 1 Al and 1 Cu; C to 1 Cu; C to 1 Al; N to 1 Al", 0.05], ["C to 1 Al and 1 Cu; C to 1 Al", 0.09], ["C to 1 Al and 1 Cu; C to 1 Cu; C to 1 Al; N to 1 Al", 0.13]], "structure_Å": "C1 0.00 0.00 1.44; H2 0.92 0.30 1.97; C3 -0.69 -1.05 2.09; C4 -2.12 -1.38 1.89; H5 -2.73 -0.49 2.07; H6 -2.45 -2.17 2.59; N7 -0.03 -1.81 3.00; H8 -0.50 -2.60 3.44; H9 0.98 -1.79 3.04; Cu(s) 0.86 -0.90 -0.27; Al(s) -0.69 1.24 0.06; Al(s) -2.89 -1.90 0.05"}, "notes_on_the_results": {"doubts": ["It moves an atom of the slab by 1.0 Å, so it doesn't simply lie on the face as that was cut."]}, "run_times": ["a search for a fragment's poses with the learned potential PET-MAD (81 atoms): 574 s on 16 vCPUs (Intel Xeon).", "relaxations with a learned potential, and not DFT (81 atoms): 27 s on one shared H100.", "rev-vdW-DF2 relaxation of a slab, 6 runs (72 to 81 atoms): 53 to 203 s each on 16 vCPUs (AMD EPYC, Intel Xeon).", "rev-vdW-DF2 single point on a slab, with a search for lower electronic states, 4 runs (72 to 81 atoms): 18 to 829 s each on 16 vCPUs (AMD EPYC, Intel Xeon).", "r²SCAN+rVV10 single point on a slab, with a search for lower electronic states, 2 runs (72 to 81 atoms): 152 to 204 s each on 16 vCPUs (Intel Xeon).", "optB88-vdW single point on a slab, with a search for lower electronic states, 2 runs (72 to 81 atoms): 28 to 58 s each on 16 vCPUs (AMD EPYC).", "RPBE single point on a slab, with a search for lower electronic states, 2 runs (72 to 81 atoms): 21 to 54 s each on 16 vCPUs (AMD EPYC).", "rev-vdW-DF2 force constants of an adsorbate by finite differences in the DFT code, 2 runs (81 atoms): 288 to 480 s each on 16 vCPUs (AMD EPYC, Intel Xeon)."]}